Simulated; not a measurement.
{"material": "A free film of tetragonal (P4₂/nmc) HfO2 with (110) faces, 6 layers of cations thick, with its lattice free, bare", "series": ["A free film of tetragonal (P4₂/nmc) HfO2 with (110) faces, 6 layers of cations thick, bare. What changes is the strain.", "A free film of HfO2 with faces that come from the fluorite cube's {100}, 6 layers of cations thick, with its lattice free, bare. What changes is the phase and its face.", "A free film of a compound in the phase tetragonal (P4₂/nmc) with (110) faces, 6 layers of cations thick, with its lattice free, bare. What changes is the compound.", "A free film of tetragonal (P4₂/nmc) HfO2 with (110) faces, with its lattice free, bare. What changes is the thickness."], "method": "Plane-wave PAW DFT in VASP 6.6.1, with static nuclei and a 600 eV cutoff, on a neutral periodic film of Hf12O24 with 14 Å of vacuum and a dipole correction. It was cut from the crystal's r²SCAN+rVV10 structure (indexed on a cell of 3.565, 3.565 and 5.157 Å at 90.0°, 90.0° and 90.0°), with a face of 5.042 × 5.157 Å at 90.0°. Energies are on a 2×2 k-mesh that is shifted off Γ. Levels are on a 2×2 one with Γ, which can miss a band's edge, and so are HSE06's energies, as differences from r²SCAN+rVV10's. One-shot HSE06 is HSE06's energy and levels on r²SCAN+rVV10's orbitals, without self-consistency. There is no vibrational energy, substrate or electrode. It began as the film that was found at that lattice with the help of the learned potential PET-MAD, whose search is in its own record, and r²SCAN+rVV10 then relaxed its atoms and its face's cell, with steps from PET-MAD. Areas are those before that, and its bonds are compared with the crystal's with that strain undone. Every atom was free, with no symmetry. The other functionals' values are single points on that structure and on its crystal's. By our own marks, a film keeps its phase if at most a twentieth of its middle layers' bonds break, as few are new, and as vectors they lie within 0.3 Å of the crystal's on average, and keep 40% of the differences between their lengths. A bond that moves by over 1.2 Å counts as broken.", "known_errors": ["r²SCAN+rVV10's bare surface energies, as means over Wulff shapes, against 17 measured on oxides, nearly all by calorimetry on powders: 28% off on average (our mark is 25%), and 7 are too large in size; the changes between them are 79% off (mark 50%), and 37 of 49 go the right way. This missed our marks. The measurements disagree too: monoclinic ZrO2 has 3.45 J/m² by its heat of solution (Radha et al., 2009), and 1.93 by that of adsorbing water (Drazin and Castro, 2015).", "r²SCAN+rVV10's shifts of the outer atoms, against 18 from diffraction on TiO2, Al2O3, MgO and ZnO: 64% off on average (our mark is 40%), and 12 are too large in size; 16 of 18 have the right sign. This missed our marks.", "The crystals' ionisation energies in HSE06, one-shot or self-consistent, against 9 from photoemission on oxides and GaN: 7% off on average (our mark is 10%), and 3 are too large in size; the changes between them are 71% off (mark 50%), and 24 of 27 go the right way. This missed our marks.", "A search with twice the effort, from another seed, found a lower form, by over 0.02 J/m², in 0 of 40 bare films that keep their phase. The largest gain was 0.00 J/m², or 0% of their mean surface energy.", "The records give the forms so found, but a film with no such start may have missed as much.", "In PBEsol, Quantum ESPRESSO's energies for each area differ from VASP's by 1.1% on average, in 82 of our bare films.", "On average over the 348 of our bare HfO2 films that had both, one-shot HSE06 differs from self-consistent HSE06 by 0.3% in the energy for each area, +0.05 eV (+0.6%) in the ionisation energy and +0.13 eV (+2.5%) in the gap.", "Another code, our DFT code, with its own PAW files, puts the polar, antipolar and tetragonal crystals' r²SCAN+rVV10 energies over the monoclinic's within 2.1 meV per cation of VASP's, and within 3.5%."], "doubts": ["Some of these results are doubtful; see the notes after them."], "thickness_at_the_crystal's_density_nm": 1.51, "energies": {"about": "The film's energy over that of its crystal, for the area of its two faces, so it's their mean.", "surface_energy_J_per_m2": {"r²SCAN+rVV10": 2.189, "r²SCAN": 1.933, "PBEsol": 1.83, "LDA": 2.067, "one-shot HSE06": 1.779, "HSE06": 1.774, "spread_as_percent_of_the_main_value": 19}, "the_compound's_usual_phase": "monoclinic (P2₁/c)", "the_film's_energy_over_that_phase's_crystal_meV_per_cation": {"r²SCAN+rVV10": 719.8, "r²SCAN": 670.5, "PBEsol": 629.7, "LDA": 673.6, "one-shot HSE06": 636.7, "HSE06": 634.6}, "its_own_crystal's_part_of_that_meV_per_cation": {"r²SCAN+rVV10": 127.8, "r²SCAN": 147.5, "PBEsol": 134.8, "LDA": 114.6, "one-shot HSE06": 155.5, "HSE06": 154.7}}, "r²SCAN+rVV10_stress": {"principal_strains_percent": [-0.82, -2.27], "energy_gained_by_freeing_the_lattice_meV_per_cation": 26.3}, "levels_eV": {"the_top's_vacuum_over_the_bottom's": {"r²SCAN+rVV10": -0.01, "r²SCAN": -0.01, "PBEsol": -0.01, "LDA": -0.01, "HSE06": -0.01}, "about_the_edges": "Against the vacuum beside each face. The film's own edges are its last filled and first empty levels, wherever in the film they lie. The crystal's edges are those of the bulk, placed by the mean potential at the middle layers' cations, so they leave out surface states and confinement.", "the_film's_own_edges": {"r²SCAN+rVV10": {"top": {"ionisation_energy": 7.72, "electron_affinity": 3.65}, "bottom": {"ionisation_energy": 7.74, "electron_affinity": 3.67}, "gap": 4.07}, "one-shot HSE06": {"top": {"ionisation_energy": 8.51, "electron_affinity": 3.16}, "bottom": {"ionisation_energy": 8.52, "electron_affinity": 3.17}, "gap": 5.34}, "HSE06": {"top": {"ionisation_energy": 8.46, "electron_affinity": 3.24}, "bottom": {"ionisation_energy": 8.48, "electron_affinity": 3.25}, "gap": 5.23}}, "the_crystal's_edges": {"r²SCAN+rVV10": {"top": {"ionisation_energy": 8.39, "electron_affinity": 3.22}, "bottom": {"ionisation_energy": 8.41, "electron_affinity": 3.24}, "gap": 5.17}, "one-shot HSE06": {"top": {"ionisation_energy": 9.1, "electron_affinity": 2.76}, "bottom": {"ionisation_energy": 9.12, "electron_affinity": 2.77}, "gap": 6.34}, "HSE06": {"top": {"ionisation_energy": 9.14, "electron_affinity": 2.9}, "bottom": {"ionisation_energy": 9.15, "electron_affinity": 2.91}, "gap": 6.24}}}, "r²SCAN+rVV10_structure": {"about": "Coordinations are Hoppe's effective ones, with their weighted bond lengths. An anion's charge is Bader's, with its hydrogens'. A face's anions are those down to 1.2 Å under its outer layer of cations.", "space_group_within_0.05_A": "P222_1", "its_cut_leaves_two_like_faces": true, "the_crystal": {"coordination": 6.8, "bond_A": 2.143, "bader_charge_e": 2.67, "anions": ["8 O on 4 cations at 2.21 Å, -1.33 e"]}, "layers_of_cations_from_the_top": {"coordination": [4.9, 6.6, 7.0, 7.0, 6.6, 4.9], "bond_A": [2.059, 2.133, 2.143, 2.143, 2.133, 2.059], "bader_charge_e": [2.59, 2.66, 2.67, 2.67, 2.66, 2.59]}, "spacings_between_them_A": [2.606, 2.565, 2.55, 2.566, 2.604], "their_changes_from_the_crystal's_percent": [3.4, 1.7, 1.1, 1.8, 3.3], "each_face's_anions_and_any_foreign_ones_inside": {"top": ["2 O on 2 cations at 2.02 Å, -1.27 e", "2 O on 4 cations at 2.22 Å, -1.33 e"], "bottom": ["2 O on 2 cations at 2.02 Å, -1.26 e", "2 O on 4 cations at 2.22 Å, -1.33 e"]}, "cell_A": [[5.001, -0.002, 0.0], [-0.002, 5.04, 0.0], [0.0, 0.0, 28.8]], "fractional_positions": {"O": "0.7489 0.2474 0.7573; 0.2500 0.7546 0.7572; 0.7489 0.7392 0.6898; 0.2495 0.2633 0.6898; 0.7575 0.2362 0.6687; 0.2407 0.7664 0.6687; 0.7605 0.7816 0.5950; 0.2396 0.2197 0.5950; 0.2493 0.7135 0.5834; 0.7510 0.2877 0.5834; 0.2497 0.7994 0.5000; 0.7502 0.2010 0.5000; 0.7497 0.7134 0.5000; 0.2502 0.2871 0.5000; 0.2512 0.7128 0.4166; 0.7485 0.2877 0.4166; 0.7398 0.7814 0.4050; 0.2599 0.2191 0.4050; 0.2578 0.7650 0.3313; 0.7421 0.2357 0.3313; 0.7499 0.7384 0.3102; 0.2499 0.2622 0.3102; 0.2491 0.7537 0.2428; 0.7504 0.2466 0.2427", "Hf": "0.4995 0.5009 0.7252; 0.9995 0.0010 0.7224; 0.4999 0.0005 0.6339; 0.9999 0.5005 0.6328; 0.0000 0.0004 0.5462; 0.4999 0.5004 0.5424; 0.9998 0.5002 0.4577; 0.4999 0.0003 0.4538; 0.4998 0.5002 0.3672; 0.9998 0.0002 0.3661; 0.4997 0.0001 0.2776; 0.9997 0.5001 0.2749"}}, "notes_on_the_results": {"doubts": ["It isn't the lowest form, as even at the crystal's own lattice a film that we count as having left this phase lies 0.61 J/m² lower in r²SCAN+rVV10."]}, "run_times": ["a crystal's r²SCAN+rVV10 relaxation in VASP, with steps from PET-MAD, 6 runs (12 atoms): 264 to 519 s each on 8 vCPUs (AMD EPYC).", "a search of the faces with the learned potential PET-MAD, 2 runs (36 atoms): 266 to 581 s each on 16 vCPUs (AMD EPYC).", "a film's r²SCAN+rVV10 relaxation in VASP, with steps from PET-MAD, 16 runs (36 atoms): 452 to 2,230 s each on 16 vCPUs (AMD EPYC, Intel Xeon).", "relaxations with the learned potential PET-MAD, 3 runs (36 atoms): 98 to 121 s each on 8 vCPUs (AMD EPYC, Intel Xeon).", "a film's single points in VASP, in r²SCAN+rVV10, r²SCAN, PBEsol and the LDA, with Bader's charges by critic2 (36 atoms): 490 s on 16 vCPUs (AMD EPYC).", "a film's one-shot HSE06 single point in VASP, after one in r²SCAN+rVV10 (36 atoms): 228 s on 16 vCPUs (AMD EPYC).", "a film's HSE06 single point in VASP, after one in r²SCAN+rVV10 (36 atoms): 1,966 s on 32 vCPUs (Intel Xeon).", "a crystal's single points in VASP, in r²SCAN+rVV10, r²SCAN, PBEsol and the LDA, with Bader's charges by critic2, 2 runs (12 atoms): 212 to 288 s each on 8 vCPUs (AMD EPYC).", "a crystal's one-shot HSE06 single point in VASP, after one in r²SCAN+rVV10, 3 runs (12 atoms): 132 to 157 s each on 8 vCPUs (AMD EPYC).", "a crystal's HSE06 single point in VASP, after one in r²SCAN+rVV10 (12 atoms): 391 s on 16 vCPUs (Intel Xeon).", "a crystal's HSE06 single point in VASP, after one in r²SCAN+rVV10, 2 runs (12 atoms): 583 to 947 s each on 32 vCPUs (AMD EPYC).", "a crystal's r²SCAN+rVV10 relaxation in VASP, with steps from PET-MAD, 3 runs (12 to 24 atoms): 415 to 482 s each on 16 vCPUs (AMD EPYC).", "a crystal's single points in VASP, in r²SCAN+rVV10, r²SCAN, PBEsol and the LDA, with Bader's charges by critic2 (12 atoms): 176 s on 16 vCPUs (AMD EPYC)."]}